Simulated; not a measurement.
{"formula": "NaCa2Si3O8(OH)", "space_group": "P-1", "property": "point defect", "of": {"defect": "F on O's site", "site": ["O", "2i", 0.3746, 0.7132, 0.3458]}, "method": {"name": "r²SCAN supercell at one k-point, searched from several starting structures in PBEsol, corrected for its size, and set against HSE06's band edges", "program": "VASP 6.6.1, with our DFT code for the band edges and the permittivity, and pydefect 0.10.1 for the correction"}, "notes": ["The remaining notes are on the crystal's structure and ground state.", "The gap in r²SCAN is typically 20 to 30% too narrow, by our tests."], "caution": "Some of these results are doubtful; see the notes after them.", "structure": {"cell": {"a": 7.027, "b": 7.033, "c": 7.971, "alpha": 102.44, "beta": 95.27, "gamma": 90.71}, "sites": [["Na", "2i", 0.1579, 0.2444, 0.4459], ["Ca", "2i", 0.3572, 0.9049, 0.1441], ["Ca", "2i", 0.3588, 0.4159, 0.1528], ["H", "2i", 0.032, 0.1354, 0.1639], ["Si", "2i", 0.1536, 0.5466, 0.784], ["Si", "2i", 0.1637, 0.0989, 0.7797], ["Si", "2i", 0.3552, 0.7645, 0.5486], ["O", "2i", 0.0405, 0.9946, 0.1858], ["O", "2i", 0.0431, 0.3464, 0.1808], ["O", "2i", 0.1137, 0.3085, 0.7346], ["O", "2i", 0.2256, 0.5895, 0.6022], ["O", "2i", 0.2263, 0.9644, 0.5986], ["O", "2i", 0.3224, 0.6038, 0.9388], ["O", "2i", 0.3267, 0.1125, 0.936], ["O", "2i", 0.3746, 0.7132, 0.3458], ["O", "2i", 0.4461, 0.2028, 0.3296]], "relaxed_in": "r²SCAN", "starting_structure": "a measured one from the Crystallography Open Database"}, "values": {"host_band_gap_eV": 6.76, "stable_charges": [1, -1], "transition_levels": [{"charges": "+1/-1", "above_valence_band_eV": 5.28, "below_conduction_band_eV": 1.48}], "formation_energy_with_fermi_level_at_valence_band_top_eV": {"+1": -2.07, "0": 3.81, "-1": 8.48}, "formation_energy_with_fermi_level_in_mid_gap_eV": 1.31, "growth_for_these_energies": {"favours_the_defect": "most", "chemical_potentials_from_elements_at_0_K_eV": {"F": -3.92, "O": -2.39}, "in_equilibrium_with": ["H₂ gas at 1000 K and 1 bar", "solid CaSiO₃ from the Materials Project", "solid NaF from the Materials Project", "solid NaCa₂Si₄O₁₀F from the Materials Project"]}}, "ground_state": {"method": "r²SCAN", "program": "our DFT code", "energy_above_hull_meV_per_atom": 0, "magnetic_order": "none"}, "notes_on_the_results": {"notes": ["Charges from +1 to −1 were calculated, in a supercell of 96 atoms whose images lie 10.0 Å apart. There, at one mean-value k-point, away from Γ, VASP relaxed 13 defect structures with PBEsol, and then, with r²SCAN, the best at each charge that the defect held. A relaxation stops, often at its first step in the second functional, once it is predicted to gain under 4 meV more in the first or 8 meV in the second, and that gain is counted. One that runs out of steps may have up to 50 meV left. The size correction (after Kumagai and Oba) uses a static permittivity of 5.9 to 8.0 by axis. Of three sites it is on the one that is lowest at a charge of +1, by 0.06 and 1.16 eV in PBEsol. Its other charges were started only there, and on another site its levels may differ. Of the nine sites that O has, only three were calculated.", "Aligned by the mean electrostatic potential, HSE06's valence-band top lies 0.81 eV below r²SCAN's, and its conduction-band bottom 0.28 eV above r²SCAN's, whose gap is 5.66 eV with the supercell's settings. Unless it is said below, a deep level stays put while those edges move, so its depth changes by that edge's shift.", "The level (+1/−1) takes more than one electron at once (negative U), and there the charge 0 lies 0.61 eV higher.", "At a charge of +1, it has 1 Si at 1.66 Å and 2 Ca at 2.51 Å, where O had 1 Si at 1.60 Å and 2 Ca at 2.31 Å. At a charge of −1, it has 2 Ca at 2.22 Å, 3 O at 2.48 to 2.62 Å and 2 Si at 2.49 to 2.69 Å, where O had 1 Si at 1.60 Å and 2 Ca at 2.31 Å (of which 1 Si is now 2.90 Å away), and lies 1.6 Å off the site.", "F₂, H₂ and O₂ are taken as no richer than at 1000 K and 1 bar, and all else is at 0 K. With the Fermi level less than 2.07 eV above the valence-band top its energy is below zero, so it would form until it had pushed the Fermi level back.", "Only the nearest neighbours are listed, so longer bonds may be left out. HSE06 often makes so wide a gap too narrow, by a few tenths of an eV or, in the widest, by over 2 eV, so levels may lie further from one edge or both than is given, and one just inside the true gap may be missed. The edges' error also passes into the formation energies of charged states, and of those with a shallow or localised carrier."], "on_the_method": {"known_error": "Twenty donors' levels were 0.15 eV from measured ones on average, but the seven deeper than 0.1 eV were 0.4 off and the worst 1.4; formation energies were 0.5 eV off for Schottky and Frenkel pairs, nearly all in halides, and a like calculation of neutral oxygen vacancies was 0.8 eV off."}}, "run_times": {"this_property": ["Our DFT code, r²SCAN single point (32 atoms, 24 k-points): 13 s on 4 vCPUs (Intel Xeon 6975P-C).", "Our DFT code, HSE06 single point with band energies (32 atoms, 18 k-points, bands at 3 k-points): 2.7 min on 16 vCPUs (AMD EPYC).", "Our DFT code, r²SCAN single point with band energies (32 atoms, 48 k-points, bands at 4 k-points): 10 s on 16 vCPUs (AMD EPYC).", "Our DFT code, r²SCAN DFPT Γ-point phonons, permittivity and Born charges with their ground state (32 atoms, 24 k-points, further k-points of its own for the field's response): 69 s on 16 vCPUs (AMD EPYC).", "pydefect, finite-size charge corrections, 12 runs: 2 to 3 s each on 4 vCPUs (AMD EPYC), summing to 33 s.", "Its runs, timed or not, include those on the perfect crystal, and any on an element, but not those behind its hull of competing phases."]}}